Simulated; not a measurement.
{"formula": "LaGaF6", "space_group": "Fm-3m", "property": "lattice thermal conductivity", "of": {"temperature_K": 300}, "method": {"name": "harmonic phonons by finite displacements in r²SCAN", "program": "Our DFT code for the forces and phonopy 4.13 for the interpolation, with our own scripts for the force constants and sums", "known_error": "In our tests of r²SCAN, 11 of 136 crystals with a measured structure had an imaginary mode, and in 7 crystals whose lowest mode was at 20i to 73i cm⁻¹, VASP's lay within 9 cm⁻¹ of it."}, "notes": ["The remaining notes are on the crystal's structure and ground state.", "The gap of a halide in r²SCAN is typically 25 to 35% too narrow, by our tests."], "caution": "Some of these results are doubtful; see the notes after them.", "structure": {"cell": {"a": 8.439}, "sites": [["La", "4a", 0, 0, 0], ["Ga", "4b", 0.5, 0.5, 0.5], ["F", "24e", 0.2761, 0, 0]], "relaxed_in": "r²SCAN", "starting_structure": "a calculated one from the Alexandria database"}, "values": {"conductivity_W_per_m_K": null}, "ground_state": {"method": "r²SCAN", "program": "our DFT code", "energy_above_hull_meV_per_atom": 82, "magnetic_order": "none"}, "notes_on_the_results": {"notes": ["No conductivity was calculated, since the Boltzmann equation needs every phonon to be real.", "There are imaginary modes at 3 of the 8 wavevectors that were calculated. The lowest calculated mode is 28i cm⁻¹ at Γ. It has 100% of its kinetic energy on F. F moves furthest. So the crystal would distort at 0 K, unless zero-point motion prevents it. Heat can make such a structure stable, which harmonic phonons can't show."]}, "run_times": {"this_property": ["Our DFT code, r²SCAN single point, 12 runs: from 5 s (8 atoms, 4×4×4 k-mesh) to 21 s (16 atoms, 32 k-points) on 4 vCPUs (AMD EPYC), summing to 2.9 min.", "Our DFT code, r²SCAN single point, 20 runs (32 atoms, 16 k-points): 10 to 15 s each on 16 vCPUs (AMD EPYC), summing to 4.2 min.", "Our DFT code, r²SCAN DFPT permittivity and Born charges with their ground state (8 atoms, 4×4×4 k-mesh, further k-points of its own for the field's response): 14 s on 4 vCPUs (AMD EPYC).", "phonopy, phonon spectrum and thermal properties from given force constants (8 atoms): 2 s on 4 vCPUs (AMD EPYC).", "phonopy, phonon density of states from given force constants (8 atoms): 3 s on 4 vCPUs (AMD EPYC).", "Together these used 79 vCPU-minutes."]}}